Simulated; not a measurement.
{"formula": "Hf3ZrO8", "space_group": "P-1", "property": "point defect", "of": {"defect": "interstitial H"}, "method": {"name": "HSE06 supercell at one k-point, with the atoms held where r²SCAN left them after a search in PBEsol, and corrected for its size", "program": "VASP 6.6.1, with our DFT code for the band gap and the permittivities, and pydefect 0.10.1 for the correction", "known_error": "Hydrogen's levels were 0.09 eV from measured ones on average in eight semiconductors, though in wide gaps it came out deep where a shallow state is also seen."}, "notes": ["Charges from +1 to −1 were calculated, in a supercell of 96 atoms whose images lie 10.6 Å apart. There, at one mean-value k-point, away from Γ, VASP relaxed eleven defect structures with PBEsol, and then, with r²SCAN, the best at each charge that the defect held. A relaxation stops, often at its first step in the second functional, once it is predicted to gain under 4 meV more in the first or 8 meV in the second, and that gain is counted. One that runs out of steps may have up to 50 meV left. The size correction (after Kumagai and Oba) uses a static permittivity of 15 to 21 by axis.", "VASP then ran HSE06 on four of the defect's structures and on the perfect cell, with the atoms held. Those are the states that were stable in r²SCAN or might become so, and the hybrid hasn't tested any other charge. The valence-band top is the perfect cell's highest level, moved by r²SCAN's step from its k-point to the true top, and the gap of 5.5 eV is HSE06's by our DFT code. These values leave out spin–orbit coupling, which hardly changes the ground state's gap.", "Only its likeliest places were calculated, so a lower one may have been missed. Only the nearest neighbours are listed, so longer bonds may be left out.", "The remaining notes are on the crystal's structure and ground state.", "The gap in r²SCAN is typically 20 to 30% too narrow, by our tests."], "caution": "Some of these results are doubtful; see the notes after them.", "structure": {"cell": {"a": 5.124, "b": 5.304, "c": 10.385, "alpha": 89.94, "beta": 89.92, "gamma": 80.54}, "sites": [["Hf", "2i", 0.2232, 0.2082, 0.4791], ["Hf", "2i", 0.2236, 0.2084, 0.9794], ["Hf", "2i", 0.2244, 0.7089, 0.7712], ["Zr", "2i", 0.224, 0.7088, 0.2711], ["O", "2i", 0.0497, 0.9791, 0.1281], ["O", "2i", 0.0504, 0.4769, 0.1206], ["O", "2i", 0.0526, 0.9777, 0.6284], ["O", "2i", 0.0536, 0.4797, 0.6207], ["O", "2i", 0.4289, 0.3458, 0.8335], ["O", "2i", 0.4303, 0.342, 0.3333], ["O", "2i", 0.4306, 0.844, 0.4175], ["O", "2i", 0.4314, 0.8451, 0.9164]], "relaxed_in": "r²SCAN", "starting_structure": "an ordered model of a disordered alloy, made by putting other elements into a structure from the Materials Project or the Crystallography Open Database and relaxing it with the learned potential PET-OMat"}, "values": {"host_band_gap_eV": 5.51, "stable_charges": [1, -1], "transition_levels": [{"charges": "+1/-1", "above_valence_band_eV": 3.97, "below_conduction_band_eV": 1.54}]}, "ground_state": {"method": "r²SCAN", "program": "our DFT code", "energy_above_hull_meV_per_atom": 0, "magnetic_order": "none"}, "notes_on_the_results": {"notes": ["As the Fermi level rises through the gap, the defect's charge goes from +1 to −1. (+1/−1) lies 3.97 eV above the valence-band top and 1.54 eV below the conduction-band bottom. It takes more than one electron at once (negative U), and there the charge 0 lies 1.10 eV higher.", "Counting from the valence-band top, the study from r²SCAN's energies, in the same gap, has (+1/−1) at 3.85 eV.", "At a charge of +1, it has 1 O at 0.99 Å. At a charge of −1, it has 1 Zr at 1.99 Å, 1 Hf at 2.02 Å and 4 O at 2.14 to 2.26 Å.", "HSE06 often makes so wide a gap too narrow, by a few tenths of an eV or, in the widest, by over 2 eV, so levels may lie further from one edge or both than is given, and one just inside the true gap may be missed."]}, "run_times": {"this_property": ["Our DFT code, r²SCAN single point (24 atoms, 40 k-points): 18 s on 4 vCPUs (AMD EPYC).", "Our DFT code, HSE06 single point with band energies (24 atoms, 18 k-points, bands at 2 k-points): 1.8 min on 16 vCPUs (AMD EPYC).", "Our DFT code, r²SCAN single point with band energies (24 atoms, 72 k-points, bands at 4 k-points): 12 s on 16 vCPUs (AMD EPYC).", "Our DFT code, r²SCAN DFPT Γ-point phonons, permittivity and Born charges with their ground state (24 atoms, 40 k-points, further k-points of its own for the field's response): 94 s on 16 vCPUs (AMD EPYC).", "pydefect, finite-size charge corrections, 21 runs: 2 to 5 s each on 4 vCPUs (AMD EPYC), summing to 62 s.", "Its runs, timed or not, include those on the perfect crystal, and the semilocal search for the defect's structures."]}}